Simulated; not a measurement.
{"formula": "BaPtIO6", "space_group": "P312", "property": "magnetic ground state among collinear orders", "method": {"name": "r²SCAN", "program": "dft", "known_error": "On insulators without a U in our tests, it told rightly whether a magnet has a net moment or is an antiferromagnet in 124 of 135, missed measured ordered moments by 0.4 μB on average, and gave an order to 9 of 22 that really have none. Its competing phases and elements may have used any of our builds. Put on one zero, their energies agreed within 0.13 meV per atom in nine of ten, but about one magnetic run in fifty ended in another state."}, "notes": ["The moments are spins alone, and a site's is that within a sphere whose radius is about 0.4 of its atom's shortest bond.", "The values leave out spin–orbit coupling.", "The ground state's two gaps alone don't show whether spin–orbit coupling has inverted the bands.", "With spin–orbit coupling a gap in r²SCAN is usually too narrow, unless the bands are inverted, so it needn't be nearer the real one than the gap without."], "caution": "Some of these results are doubtful; see the notes after them.", "values": {"magnetic_order": "antiferromagnetic", "kind_of_order_is_decided_in_this_method": true, "net_moment_μB_per_formula_unit": 0.0, "site_moments_μB": {"Pt": [0.09, -0.09], "I": [0.08, -0.08], "O": [0.12, -0.12]}, "list_of_orders": [{"order": "the ground state's order (spins opposed in none of the O–O pairs at 2.91 Å and all at 3.86 Å)", "energy_meV_per_magnetic_atom": -5.9}, {"order": "spins opposed in 2/3 of the O–O pairs at 2.91 Å and all at 3.86 Å", "energy_meV_per_magnetic_atom": -1.2}, {"order": "parallel spins", "energy_meV_per_magnetic_atom": 0}, {"order": "spins opposed in 2/3 of the O–O pairs at 2.91 Å and none at 3.86 Å", "energy_meV_per_magnetic_atom": 0.9}]}, "structure": {"cell": {"a": 5.351, "c": 5.828}, "sites": [["Ba", "1a", 0, 0, 0], ["Pt", "1d", "1/3", "2/3", 0.5], ["I", "1f", "2/3", "1/3", 0.5], ["O", "6l", 0.0028, 0.3733, 0.6905]], "relaxed_in": "r²SCAN", "starting_structure": "a calculated one from the Alexandria database"}, "ground_state": {"method": "r²SCAN", "program": "dft", "energy_above_hull_meV_per_atom": 114}, "notes_on_the_results": {"notes": ["By their coarse meshes of k-points, the list's energies can be several meV off.", "Spins are parallel out to 5.35 Å, and opposed in all of the Pt–Pt pairs at 5.83 Å and in all at 7.91 Å. Each spin is spread over several atoms or lies between them. The spin density's absolute value adds up to 1.09 μB per formula unit, and the moments within atomic spheres, without their signs, to 0.89. The state that counts as parallel spins has a net moment of 1.00 μB per formula unit.", "This is the lowest state found from eight collinear starts. The list's distances and energies, per Pt, are from rougher runs with fewer k-points, on the structure relaxed from parallel spins. With the full k-points, and relaxed only where that promised a gain, this state lies 6.0 meV per Pt below parallel spins. Relaxing this order promised next to no gain, so its structure is the one to which the parallel start relaxed. The list leaves out the starts that lost their opposed spins, or that were compared only on other k-points.", "Where a spin is spread over several atoms, as here, the gap in r²SCAN was typically about half of HSE06's in our tests."]}}